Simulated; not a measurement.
{"material": "amorphous SiO₂/largely crystalline HfO₂ with an oxide layer of 75% W and 25% Lu", "family": "dipole layers between amorphous silica and largely crystalline hafnia", "design": {"dopant": "Lu", "codopant": "W", "share": 75}, "added_cations_1e14_per_cm2": {"Lu": 1.81, "W": 5.44}, "method": "Learned potentials made this structure. NEP89 quenched the two films, and PET-MAD relaxed them, and then, with every mass set to 25 u, melted the middle of the stack at 5000 K, held it at 3200 K for 4.5 ps, cooled it to 1400 K in 9 ps and then to 100 K, and relaxed it. r²SCAN at 500 eV (PAW, Γ point, dipole correction) then relaxed it for up to 12 steps, towards 0.12 eV/Å. Atoms tagged 0 stayed where the potentials put them, and those tagged 2 moved as one body. The undoped stacks' and crystalline oxides' values were calculated beforehand in the DFT code, with the same PAW files. A threshold shift is the vacuum step of a blank, which is the same stack with a layer of HfO₂, less this stack's.", "check_against_measurements": "This method missed its check: for six elements, differences between mean shifts were 0.32 V off, where 0.25 was allowed and predicting no change gives 0.44. That supports a large change's direction, and not its size. The other quantities are unchecked. No measured shift was compared for Lu. No measured shift was compared for W.", "limits": "There is no silicon channel, gate metal or fixed charge, and the layer was put at the interface by hand. The potentials have no explicit long-range electrostatics. PET-MAD's energies favour large dipoles more than r²SCAN's do, so it probably exaggerates differences between layers. The slab's free faces can set its gap. The melt's height is fixed by an assumed volume for each oxide, which the added thickness mostly repeats.", "note": "This is one small glass. Its step scatters from glass to glass by 0.6 to 1.2 V, depending on the layer, so only the mean of many is a prediction. A state's shares are as the DFT code divides it among the atoms, and another division would give other shares.", "zero_of_the_shifts": "The blank only adds HfO₂ to HfO₂, which should shift nothing, yet its vacuum step lies 0.26 ± 0.05 V from that of the stack with no layer, for an unknown cause. So the zero of these shifts is unsure by about that much, and those from the blank were mostly more negative than the measured ones. This layer's mean shift is negative from the blank and positive from the stack with no layer, so the calculation doesn't show which way it moves a threshold.", "threshold_shift_of_all_cells_V": {"mean": -0.038, "standard_error": 0.074, "cells": 126, "mean_from_the_stack_with_no_layer": 0.243}, "r2SCAN": {"vacuum_step_hafnia_less_silica_eV": -1.427, "slab_gap_eV": 3.595, "highest_filled_state_shares": {"Si": 0.0, "O": 0.96, "Hf": 0.04, "W": 0.0, "Lu": 0.0}, "lowest_empty_state_shares": {"Si": 0.0, "O": 0.37, "Hf": 0.03, "W": 0.6, "Lu": 0.0}, "threshold_shift_V": 0.023, "largest_force_left_eV_per_angstrom": 0.075, "dopants": {"Lu": {"effective_coordination_number": 5.39, "oxygen_bond_angstrom": 2.204, "share_of_its_oxygens_on_Si": 0.5, "share_of_its_oxygens_on_Hf": 0.3}, "W": {"effective_coordination_number": 4.02, "oxygen_bond_angstrom": 1.801, "share_of_its_oxygens_on_Si": 0.08, "share_of_its_oxygens_on_Hf": 0.56}}, "Si_O_Si_bridges": 45, "oxygens_on_one_Si": 6, "O_O_bonds": 0}, "structure_from_the_learned_potentials": {"cell_angstrom": [10.5, 10.5, 30.0], "elements": "Si O Si O O Si Si O Si O O O O Si O Si O O O O Si O Si O O Si Si Si O O O O Si O O Si O O O Si O O O Si O Si O O O O O O O Si Si O O O O O O O Si Si Si O Si O O Si O O O Hf O O O Hf Hf O Hf O O O O O O O O O O Hf O O O Hf O O O Hf O O O O O Hf O O O Hf O Hf O Hf Hf O Hf O O O O O Hf Hf O Hf Hf O O O Hf O Hf Hf O O Hf O O O Hf O Hf Hf O O O O O O W O O W O O W O O W O O O O W W O O O Lu O O Lu", "tags": "00001100011011111111101000011110101011010100110101001100111000000000110012211121221212212221111111212211222122122122121112221111221221122122211111111111111111111111111111111", "positions_angstrom": [[4.75, 7.036, 8.537], [2.42, 5.132, 5.791], [0.911, 1.338, 6.056], [9.968, 1.146, 5.287], [8.352, 9.98, 11.119], [7.417, 5.698, 9.246], [4.015, 5.354, 6.168], [6.361, 6.863, 8.747], [9.177, 10.267, 5.72], [10.161, 8.449, 9.546], [6.122, 0.799, 11.662], [8.077, 5.046, 7.889], [0.873, 2.394, 12.126], [4.598, 0.568, 11.087], [6.583, 4.782, 10.338], [0.74, 8.174, 12.475], [2.418, 4.659, 10.575], [10.148, 7.032, 12.187], [4.639, 0.88, 9.485], [2.192, 8.665, 9.392], [1.393, 4.575, 9.349], [4.184, 5.686, 7.777], [3.17, 8.339, 10.635], [8.884, 2.545, 8.001], [4.571, 6.675, 5.38], [6.017, 2.934, 6.143], [1.333, 4.062, 6.384], [7.627, 0.959, 10.985], [2.235, 7.657, 11.859], [5.012, 5.431, 12.554], [4.057, 9.529, 11.226], [9.097, 10.41, 7.36], [10.097, 3.083, 11.336], [2.568, 8.235, 5.399], [3.428, 1.453, 11.756], [8.727, 3.839, 7.028], [0.38, 9.568, 11.757], [7.233, 1.186, 9.428], [7.56, 3.459, 5.939], [9.057, 5.935, 11.691], [10.188, 4.301, 6.391], [8.74, 2.122, 11.39], [1.618, 2.688, 5.55], [0.97, 7.788, 8.752], [1.031, 6.185, 8.996], [9.843, 9.722, 10.496], [4.386, 8.223, 7.476], [3.821, 2.77, 16.157], [6.209, 0.022, 7.395], [10.084, 0.62, 9.712], [0.701, 8.116, 7.217], [10.209, 9.089, 5.199], [0.127, 3.615, 9.872], [2.35, 2.131, 12.761], [6.171, 10.5, 5.765], [0.667, 1.459, 7.655], [8.719, 6.183, 10.113], [6.639, 3.539, 12.795], [4.14, 7.188, 10.039], [5.818, 1.536, 5.304], [7.659, 10.104, 5.189], [1.819, 3.884, 7.906], [4.148, 8.184, 5.854], [5.887, 1.155, 8.505], [1.2, 8.951, 5.913], [4.926, 4.071, 5.751], [9.696, 1.158, 8.245], [5.078, 9.391, 5.264], [9.725, 4.494, 12.062], [6.457, 4.918, 12.0], [1.77, 10.483, 5.925], [5.759, 2.565, 7.714], [4.102, 7.484, 20.445], [4.277, 2.531, 24.386], [0.276, 9.535, 22.798], [9.06, 2.514, 19.082], [9.977, 4.473, 17.407], [5.14, 9.36, 20.635], [6.943, 7.781, 23.283], [7.706, 9.946, 15.296], [4.279, 6.03, 24.385], [3.134, 0.782, 24.808], [6.611, 4.26, 21.093], [5.576, 7.78, 24.756], [0.843, 8.377, 14.07], [0.279, 6.033, 22.798], [5.527, 9.534, 22.8], [1.523, 7.715, 17.052], [0.324, 4.281, 24.753], [8.053, 2.531, 22.994], [8.055, 6.032, 22.993], [2.675, 4.196, 19.604], [6.358, 6.728, 18.805], [9.385, 0.789, 20.892], [3.876, 7.226, 17.495], [5.427, 5.876, 20.63], [6.358, 2.237, 19.024], [1.442, 0.764, 21.126], [8.383, 4.282, 24.806], [0.134, 6.138, 20.679], [5.524, 2.533, 22.799], [3.135, 7.782, 24.807], [6.649, 7.668, 21.125], [4.57, 4.955, 18.702], [0.274, 2.53, 22.795], [9.528, 2.53, 24.382], [3.132, 4.282, 24.811], [2.204, 1.154, 14.104], [5.574, 4.28, 24.755], [9.531, 9.531, 24.386], [1.425, 2.571, 19.283], [9.528, 6.03, 24.383], [0.327, 0.783, 24.755], [5.341, 3.325, 17.633], [1.692, 4.282, 23.282], [2.805, 9.532, 22.996], [2.664, 0.746, 19.404], [5.527, 6.031, 22.798], [6.693, 0.922, 21.194], [7.19, 4.449, 17.875], [1.395, 4.299, 21.209], [8.385, 0.784, 24.81], [4.279, 9.532, 24.384], [6.942, 0.782, 23.284], [3.39, 8.893, 15.208], [0.061, 9.594, 20.69], [7.963, 7.946, 19.405], [4.151, 0.755, 20.864], [2.802, 2.532, 22.997], [2.806, 6.031, 22.996], [5.285, 2.5, 20.751], [5.575, 0.783, 24.757], [1.691, 0.781, 23.281], [2.53, 7.922, 19.049], [1.434, 7.839, 21.055], [8.054, 9.532, 23.002], [1.694, 7.782, 23.282], [1.326, 9.591, 19.151], [8.385, 7.779, 24.809], [0.326, 7.783, 24.754], [6.941, 4.282, 23.282], [9.545, 4.334, 20.549], [7.833, 0.845, 19.49], [0.011, 2.52, 20.703], [10.411, 9.927, 16.231], [9.067, 6.179, 19.188], [1.668, 5.967, 19.256], [3.884, 2.521, 18.969], [2.341, 0.682, 17.261], [6.51, 2.599, 16.036], [6.381, 0.764, 15.718], [8.444, 7.989, 17.277], [6.161, 7.508, 16.071], [8.83, 9.678, 16.832], [7.878, 0.744, 17.34], [1.002, 2.805, 16.091], [8.82, 4.354, 18.633], [5.449, 1.158, 14.251], [2.568, 6.263, 14.543], [2.325, 1.772, 15.876], [6.648, 9.578, 19.349], [9.156, 9.716, 18.906], [3.807, 9.551, 19.098], [5.209, 0.196, 16.817], [5.43, 6.439, 17.171], [2.094, 7.794, 15.352], [5.227, 4.925, 16.102], [9.406, 7.915, 20.856], [7.624, 6.008, 12.433], [2.987, 5.421, 12.429], [4.045, 4.256, 21.05], [3.095, 3.462, 13.347], [5.211, 3.438, 14.278]]}, "structure_after_r2SCAN": {"cell_angstrom": [10.5, 10.5, 30.0], "elements": "Si O Si O O Si Si O Si O O O O Si O Si O O O O Si O Si O O Si Si Si O O O O Si O O Si O O O Si O O O Si O Si O O O O O O O Si Si O O O O O O O Si Si Si O Si O O Si O O O Hf O O O Hf Hf O Hf O O O O O O O O O O Hf O O O Hf O O O Hf O O O O O Hf O O O Hf O Hf O Hf Hf O Hf O O O O O Hf Hf O Hf Hf O O O Hf O Hf Hf O O Hf O O O Hf O Hf Hf O O O O O O W O O W O O W O O W O O O O W W O O O Lu O O Lu", "tags": "00001100011011111111101000011110101011010100110101001100111000000000110012211121221212212221111111212211222122122122121112221111221221122122211111111111111111111111111111111", "positions_angstrom": [[4.75, 7.036, 8.537], [2.42, 5.132, 5.791], [0.911, 1.338, 6.056], [9.968, 1.146, 5.287], [8.334, 9.973, 11.097], [7.416, 5.7, 9.23], [4.015, 5.354, 6.168], [6.361, 6.863, 8.747], [9.177, 10.267, 5.72], [10.162, 8.444, 9.548], [6.097, 0.775, 11.623], [8.077, 5.046, 7.889], [0.808, 2.361, 11.963], [4.574, 0.567, 11.048], [6.58, 4.76, 10.296], [0.71, 8.166, 12.46], [2.366, 4.639, 10.556], [10.115, 7.028, 12.174], [4.627, 0.837, 9.445], [2.19, 8.687, 9.361], [1.356, 4.583, 9.325], [4.184, 5.686, 7.777], [3.146, 8.356, 10.614], [8.884, 2.545, 8.001], [4.571, 6.675, 5.38], [6.017, 2.934, 6.143], [1.333, 4.062, 6.384], [7.603, 0.949, 10.963], [2.19, 7.656, 11.801], [4.983, 5.34, 12.504], [4.005, 9.546, 11.242], [9.097, 10.41, 7.36], [10.033, 3.101, 11.256], [2.568, 8.235, 5.399], [3.411, 1.519, 11.627], [8.727, 3.839, 7.028], [0.352, 9.569, 11.76], [7.231, 1.18, 9.41], [7.56, 3.459, 5.939], [9.025, 5.933, 11.684], [10.188, 4.301, 6.391], [8.697, 2.131, 11.34], [1.618, 2.688, 5.55], [0.97, 7.788, 8.752], [1.028, 6.191, 8.979], [9.83, 9.72, 10.488], [4.386, 8.223, 7.476], [3.604, 2.817, 15.948], [6.209, 0.022, 7.395], [10.084, 0.616, 9.709], [0.701, 8.116, 7.217], [10.209, 9.089, 5.199], [0.046, 3.673, 9.803], [2.272, 2.128, 12.598], [6.171, 10.5, 5.765], [0.667, 1.459, 7.655], [8.697, 6.2, 10.111], [6.621, 3.476, 12.704], [4.131, 7.206, 10.036], [5.818, 1.536, 5.304], [7.659, 10.104, 5.189], [1.819, 3.884, 7.906], [4.148, 8.184, 5.854], [5.887, 1.155, 8.505], [1.2, 8.951, 5.913], [4.926, 4.071, 5.751], [9.696, 1.158, 8.245], [5.078, 9.391, 5.264], [9.692, 4.49, 12.035], [6.449, 4.872, 11.946], [1.77, 10.483, 5.925], [5.759, 2.565, 7.714], [3.853, 7.48, 20.138], [4.0, 2.542, 24.084], [0.0, 9.546, 22.496], [8.824, 2.52, 18.788], [9.681, 4.461, 17.069], [4.888, 9.36, 20.327], [6.666, 7.792, 22.981], [7.411, 9.926, 15.021], [4.003, 6.041, 24.083], [2.857, 0.793, 24.506], [6.351, 4.273, 20.787], [5.299, 7.79, 24.453], [0.865, 8.315, 14.044], [0.002, 6.044, 22.495], [5.251, 9.545, 22.497], [1.254, 7.877, 16.896], [0.047, 4.292, 24.45], [7.776, 2.542, 22.692], [7.779, 6.042, 22.69], [2.416, 4.219, 19.304], [6.08, 6.783, 18.461], [9.113, 0.803, 20.606], [3.529, 7.17, 17.037], [5.167, 5.879, 20.321], [6.12, 2.252, 18.755], [1.17, 0.799, 20.836], [8.107, 4.292, 24.503], [-0.131, 6.142, 20.38], [5.248, 2.543, 22.497], [2.859, 7.793, 24.505], [6.393, 7.669, 20.809], [4.312, 4.992, 18.387], [-0.003, 2.541, 22.493], [9.252, 2.541, 24.08], [2.856, 4.293, 24.508], [2.087, 1.094, 13.883], [5.298, 4.291, 24.453], [9.255, 9.541, 24.084], [1.178, 2.589, 18.98], [9.251, 6.041, 24.081], [0.05, 0.793, 24.452], [5.101, 3.333, 17.378], [1.415, 4.292, 22.98], [2.529, 9.543, 22.693], [2.408, 0.759, 19.119], [5.251, 6.042, 22.496], [6.425, 0.92, 20.896], [6.924, 4.466, 17.642], [1.137, 4.308, 20.905], [8.109, 0.794, 24.508], [4.002, 9.542, 24.082], [6.665, 0.792, 22.982], [3.291, 9.061, 15.098], [-0.222, 9.617, 20.401], [7.717, 7.953, 19.099], [3.889, 0.75, 20.566], [2.526, 2.543, 22.695], [2.529, 6.041, 22.693], [5.017, 2.499, 20.462], [5.299, 0.794, 24.455], [1.415, 0.792, 22.978], [2.237, 7.952, 18.793], [1.172, 7.85, 20.747], [7.777, 9.543, 22.7], [1.417, 7.792, 22.979], [1.067, 9.638, 18.898], [8.108, 7.79, 24.507], [0.049, 7.794, 24.452], [6.664, 4.292, 22.979], [9.291, 4.34, 20.249], [7.577, 0.857, 19.202], [-0.237, 2.525, 20.4], [10.127, 9.984, 15.925], [8.815, 6.18, 18.892], [1.398, 5.974, 18.96], [3.646, 2.544, 18.711], [2.071, 0.716, 17.001], [6.3, 2.586, 15.815], [6.118, 0.753, 15.499], [8.209, 7.98, 16.978], [5.877, 7.543, 15.74], [8.565, 9.676, 16.531], [7.628, 0.741, 17.061], [0.804, 2.848, 15.732], [8.57, 4.358, 18.339], [5.147, 1.167, 14.067], [2.646, 6.301, 14.446], [2.13, 1.802, 15.616], [6.397, 9.585, 19.05], [8.89, 9.715, 18.614], [3.548, 9.544, 18.796], [4.962, 0.235, 16.639], [5.176, 6.463, 16.842], [2.153, 7.808, 15.324], [5.081, 4.929, 15.826], [9.148, 7.921, 20.558], [7.583, 5.977, 12.416], [2.947, 5.458, 12.379], [3.786, 4.28, 20.746], [2.939, 3.467, 13.248], [5.075, 3.442, 14.077]]}, "run_times": ["melt and quench of 2 cells with the learned potential PET-MAD, 64 runs (173 atoms): 2,756 to 6,761 s each on 4 vCPUs (AMD EPYC, Intel Xeon).", "r²SCAN relaxation, 127 runs (173 atoms): 136 to 1,190 s each on 16 vCPUs (AMD EPYC, Intel Xeon).", "HSE06 single point, 4 runs (173 atoms): 491 to 932 s each on 16 vCPUs (AMD EPYC, Intel Xeon)."]}